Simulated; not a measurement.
{"material": "amorphous SiO₂/largely crystalline HfO₂ with an oxide layer of 50% La and 50% Zr, at 3.6×10¹⁴ cations/cm²", "family": "thinner and thicker dipole layers between amorphous silica and largely crystalline hafnia", "design": {"dopant": "La", "codopant": "Zr", "share": 50, "cations": 4}, "added_cations_1e14_per_cm2": {"La": 1.81, "Zr": 1.81}, "method": "Learned potentials made this structure. NEP89 quenched the two films, and PET-MAD relaxed them, and then, with every mass set to 25 u, melted the middle of the stack at 5000 K, held it at 3200 K for 4.5 ps, cooled it to 1400 K in 9 ps and then to 100 K, and relaxed it. r²SCAN at 500 eV (PAW, Γ point, dipole correction) then relaxed it for up to 12 steps, towards 0.12 eV/Å. Atoms tagged 0 stayed where the potentials put them, and those tagged 2 moved as one body. The undoped stacks' and crystalline oxides' values were calculated beforehand in the DFT code, with the same PAW files. A threshold shift is the vacuum step of a blank, which is the same stack with a layer of HfO₂, less this stack's. The blank's layer has as many cations as this one. What HSE06 adds to the blank is taken from a blank with eight. No cell was tested for whether bonds still join the silica to the hafnia.", "check_against_measurements": "At this dose the method failed its check. With La, Al and Y, mean shifts from the blank were 0.165 V off, where predicting no shift gives 0.166, though the three came out in the measured order. From the stack with no layer, which wasn't the check's zero, they were 0.05 V off. The measured values were interpolated or scaled from other doses, and the other elements and quantities are unchecked at this one. Measured with La alone, in other stacks: −55 mV for each 10¹⁴/cm² (Suarez-Segovia et al., IEEE Electron Device Letters), and −0.35 V from a cap of unknown dose (Sato et al., VLSI Symposium 2008). No measured shift was compared for Zr.", "limits": "There is no silicon channel, gate metal or fixed charge, and the layer was put at the interface by hand. The potentials have no explicit long-range electrostatics. PET-MAD's energies favour large dipoles more than r²SCAN's do, so it probably exaggerates differences between layers. The slab's free faces can set its gap. The melt's height is fixed by an assumed volume for each oxide, which the added thickness mostly repeats.", "note": "This is one small glass. Its step scatters from glass to glass by 0.6 to 1.2 V, depending on the layer, so only the mean of many is a prediction. A state's shares are as the DFT code divides it among the atoms, and another division would give other shares.", "zero_of_the_shifts": "The blank only adds HfO₂ to HfO₂, which should shift nothing, yet its vacuum step lies 0.21 ± 0.05 V from that of the stack with no layer, for an unknown cause. So the zero of these shifts is unsure by about that much, and those from the blank were mostly more negative than the measured ones.", "threshold_shift_of_all_cells_V": {"mean": -0.257, "standard_error": 0.071, "cells": 127, "mean_from_the_stack_with_no_layer": -0.046}, "r2SCAN": {"vacuum_step_hafnia_less_silica_eV": -1.107, "slab_gap_eV": 4.139, "highest_filled_state_shares": {"O": 0.93, "Si": 0.0, "Hf": 0.06, "Zr": 0.0, "La": 0.0}, "lowest_empty_state_shares": {"O": 0.07, "Si": 0.0, "Hf": 0.02, "Zr": 0.01, "La": 0.91}, "threshold_shift_V": -0.685, "largest_force_left_eV_per_angstrom": 0.084, "dopants": {"La": {"effective_coordination_number": 5.3, "oxygen_bond_angstrom": 2.414, "share_of_its_oxygens_on_Si": 0.25, "share_of_its_oxygens_on_Hf": 0.92}, "Zr": {"effective_coordination_number": 4.36, "oxygen_bond_angstrom": 1.997, "share_of_its_oxygens_on_Si": 0.75, "share_of_its_oxygens_on_Hf": 0.25}}, "Si_O_Si_bridges": 41, "oxygens_on_one_Si": 15, "O_O_bonds": 0}, "structure_from_the_learned_potentials": {"cell_angstrom": [10.5, 10.5, 28.0], "elements": "O Si O O O O O O O O O O O Si Si Si O O Si Si O O O O Si Si O Si Si O Si O Si O O O O Si O Si Si O O O Si O O O O O Si O O O O O O O Si O Si O Si O O Si Si Si Si O O O O Hf O O O Hf O O O Hf O O Hf O O Hf Hf O O Hf O O O O Hf O O O O Hf Hf O Hf O Hf Hf O Hf O O O Hf O O Hf O O Hf O O O Hf Hf O Hf O O O O Hf Hf O O Hf O O O O O Hf O O O Zr O O O O La O La Zr O", "tags": "10011000111011110011001000001110011011000111110101101001111000011100110012112122211122112221111112212122222121121222112122112111221221122111222111111111111", "positions_angstrom": [[7.197, 6.745, 12.051], [8.002, 7.991, 6.053], [7.133, 3.147, 7.424], [7.945, 6.558, 9.455], [0.272, 3.891, 12.901], [8.863, 3.274, 5.516], [6.727, 7.056, 5.667], [1.797, 2.548, 8.503], [0.81, 8.979, 14.569], [2.483, 7.413, 17.166], [7.091, 1.736, 13.368], [3.029, 1.208, 6.589], [0.278, 10.0, 12.026], [4.674, 7.494, 14.694], [0.189, 4.287, 11.347], [3.942, 8.323, 17.356], [7.755, 9.486, 5.392], [6.931, 1.698, 5.167], [6.412, 3.166, 13.033], [3.324, 7.712, 11.791], [6.109, 5.636, 7.799], [7.339, 0.576, 7.528], [10.396, 2.961, 10.44], [2.779, 5.827, 8.405], [5.842, 5.8, 6.212], [6.678, 1.872, 8.295], [9.803, 2.257, 7.972], [6.895, 0.259, 5.969], [4.812, 9.128, 9.534], [7.334, 4.73, 19.063], [8.172, 5.502, 12.282], [10.271, 7.116, 8.184], [10.006, 3.238, 6.654], [5.71, 4.545, 17.088], [5.345, 2.776, 11.81], [5.298, 10.439, 5.971], [6.069, 5.069, 10.276], [5.42, 3.604, 10.378], [10.113, 4.796, 7.099], [2.876, 5.554, 6.805], [8.895, 7.682, 8.843], [6.602, 2.483, 9.814], [1.484, 4.9, 10.59], [5.856, 10.269, 9.996], [9.947, 10.166, 10.629], [3.896, 3.885, 9.899], [8.03, 8.326, 7.638], [5.654, 3.953, 14.146], [1.516, 6.285, 6.22], [4.249, 7.722, 13.141], [0.553, 8.669, 12.983], [4.183, 9.732, 8.137], [6.388, 7.504, 14.815], [0.881, 2.665, 6.004], [4.234, 6.1, 6.082], [9.382, 8.795, 9.941], [3.542, 6.328, 10.955], [3.742, 8.902, 10.748], [2.911, 5.231, 9.934], [3.01, 3.944, 6.612], [10.464, 6.344, 6.761], [6.355, 4.455, 5.397], [4.367, 0.51, 7.175], [6.679, 9.636, 12.546], [0.385, 0.513, 9.603], [6.37, 6.294, 9.248], [2.219, 2.569, 6.923], [7.271, 3.165, 5.811], [0.373, 2.077, 9.18], [5.526, 7.67, 9.329], [9.401, 7.14, 5.754], [5.075, 1.674, 8.077], [0.926, 6.3, 14.428], [9.287, 10.051, 22.405], [0.559, 10.027, 18.376], [9.491, 5.41, 11.338], [5.787, 8.588, 21.011], [0.777, 7.484, 15.976], [2.287, 0.81, 20.825], [2.288, 3.336, 21.013], [7.538, 0.845, 22.78], [7.671, 8.346, 16.715], [0.544, 6.732, 19.139], [0.199, 2.971, 15.374], [7.536, 7.469, 21.301], [4.035, 6.095, 22.772], [7.9, 9.866, 18.014], [6.503, 5.288, 15.364], [2.287, 10.053, 22.406], [4.038, 8.903, 22.832], [9.285, 0.805, 20.822], [4.051, 3.258, 17.716], [10.484, 5.488, 16.609], [3.937, 1.92, 19.212], [5.632, 8.118, 17.499], [7.596, 7.3, 19.19], [9.186, 6.041, 18.48], [4.037, 0.845, 22.776], [2.287, 8.586, 21.014], [4.032, 8.619, 15.671], [5.788, 6.062, 20.82], [0.556, 3.265, 17.309], [4.037, 2.22, 21.305], [9.287, 3.331, 21.016], [5.787, 4.804, 22.401], [7.534, 3.655, 22.831], [4.036, 7.471, 21.303], [10.192, 4.808, 14.637], [7.536, 8.903, 22.828], [2.429, 6.022, 18.75], [2.356, 1.966, 17.167], [0.538, 3.652, 22.831], [4.008, 7.347, 19.058], [5.788, 10.054, 22.405], [9.289, 8.582, 21.013], [0.534, 6.093, 22.781], [9.382, 0.54, 18.73], [4.186, 4.801, 19.021], [9.29, 6.055, 20.82], [2.158, 0.662, 18.659], [2.281, 6.059, 20.822], [4.038, 3.654, 22.831], [7.562, 6.252, 16.908], [7.529, 3.254, 17.695], [0.536, 7.466, 21.306], [8.426, 5.669, 13.953], [5.927, 6.067, 18.64], [8.161, 9.452, 15.11], [0.538, 8.902, 22.833], [7.536, 6.096, 22.772], [5.754, 2.095, 17.272], [2.287, 4.803, 22.404], [7.536, 2.218, 21.306], [3.573, 9.778, 18.024], [4.533, 6.029, 15.311], [0.537, 2.217, 21.305], [5.787, 3.337, 21.011], [8.647, 0.581, 10.975], [9.472, 4.03, 18.279], [0.555, 2.026, 19.135], [5.79, 0.811, 20.824], [9.287, 4.802, 22.405], [0.535, 0.843, 22.777], [2.21, 4.418, 17.569], [1.79, 7.916, 12.238], [7.716, 8.237, 13.352], [9.224, 1.699, 17.111], [7.957, 3.643, 15.689], [9.583, 7.817, 17.022], [7.642, 1.835, 19.202], [8.951, 1.398, 14.905], [9.609, 7.957, 12.882], [5.786, 0.236, 18.587], [6.787, 0.714, 11.461], [7.55, 3.999, 12.234]]}, "structure_after_r2SCAN": {"cell_angstrom": [10.5, 10.5, 28.0], "elements": "O Si O O O O O O O O O O O Si Si Si O O Si Si O O O O Si Si O Si Si O Si O Si O O O O Si O Si Si O O O Si O O O O O Si O O O O O O O Si O Si O Si O O Si Si Si Si O O O O Hf O O O Hf O O O Hf O O Hf O O Hf Hf O O Hf O O O O Hf O O O O Hf Hf O Hf O Hf Hf O Hf O O O Hf O O Hf O O Hf O O O Hf Hf O Hf O O O O Hf Hf O O Hf O O O O O Hf O O O Zr O O O O La O La Zr O", "tags": "10011000111011110011001000001110011011000111110101101001111000011100110012112122211122112221111112212122222121121222112122112111221221122111222111111111111", "positions_angstrom": [[7.316, 6.661, 12.095], [8.002, 7.991, 6.053], [7.133, 3.147, 7.424], [7.97, 6.54, 9.451], [0.388, 3.835, 12.863], [8.863, 3.274, 5.516], [6.727, 7.056, 5.667], [1.797, 2.548, 8.503], [0.964, 8.936, 14.542], [2.768, 7.276, 17.132], [7.187, 1.653, 13.322], [3.029, 1.208, 6.589], [0.3, 9.976, 12.025], [4.875, 7.39, 14.659], [0.265, 4.225, 11.316], [4.228, 8.175, 17.333], [7.755, 9.486, 5.392], [6.931, 1.698, 5.167], [6.498, 3.088, 13.034], [3.436, 7.683, 11.784], [6.109, 5.636, 7.799], [7.339, 0.576, 7.528], [10.448, 2.888, 10.446], [2.779, 5.827, 8.405], [5.842, 5.8, 6.212], [6.678, 1.872, 8.295], [9.803, 2.257, 7.972], [6.895, 0.259, 5.969], [4.865, 9.128, 9.512], [7.665, 4.596, 18.988], [8.294, 5.417, 12.294], [10.271, 7.116, 8.184], [10.006, 3.238, 6.654], [6.013, 4.418, 17.05], [5.392, 2.775, 11.825], [5.298, 10.439, 5.971], [6.104, 5.066, 10.288], [5.466, 3.597, 10.39], [10.113, 4.796, 7.099], [2.876, 5.554, 6.805], [8.895, 7.682, 8.843], [6.631, 2.477, 9.81], [1.546, 4.851, 10.562], [5.919, 10.271, 9.942], [9.988, 10.145, 10.61], [3.95, 3.87, 9.882], [8.03, 8.326, 7.638], [5.804, 3.815, 14.222], [1.516, 6.285, 6.22], [4.373, 7.623, 13.125], [0.662, 8.637, 12.966], [4.183, 9.732, 8.137], [6.582, 7.402, 14.744], [0.881, 2.665, 6.004], [4.234, 6.1, 6.082], [9.391, 8.774, 9.954], [3.604, 6.306, 10.932], [3.848, 8.893, 10.764], [2.964, 5.211, 9.92], [3.01, 3.944, 6.612], [10.464, 6.344, 6.761], [6.355, 4.455, 5.397], [4.367, 0.51, 7.175], [6.791, 9.57, 12.468], [0.428, 0.459, 9.557], [6.394, 6.282, 9.246], [2.219, 2.569, 6.923], [7.271, 3.165, 5.811], [0.388, 2.033, 9.162], [5.572, 7.672, 9.301], [9.401, 7.14, 5.754], [5.075, 1.674, 8.077], [1.157, 6.244, 14.376], [9.61, 9.87, 22.344], [0.873, 9.879, 18.279], [9.559, 5.325, 11.29], [6.11, 8.407, 20.951], [1.052, 7.41, 15.941], [2.61, 0.63, 20.764], [2.611, 3.155, 20.952], [7.86, 0.664, 22.72], [7.953, 8.235, 16.667], [0.852, 6.591, 19.084], [0.475, 2.907, 15.31], [7.859, 7.288, 21.24], [4.358, 5.914, 22.712], [8.202, 9.728, 17.974], [6.737, 5.195, 15.33], [2.61, 9.872, 22.345], [4.361, 8.722, 22.772], [9.608, 0.624, 20.761], [4.349, 3.112, 17.646], [10.748, 5.448, 16.565], [4.242, 1.771, 19.141], [5.922, 8.001, 17.441], [7.907, 7.153, 19.124], [9.501, 5.902, 18.411], [4.36, 0.664, 22.715], [2.61, 8.405, 20.953], [4.266, 8.518, 15.65], [6.111, 5.881, 20.759], [0.865, 3.067, 17.241], [4.36, 2.039, 21.245], [9.61, 3.15, 20.956], [6.11, 4.624, 22.341], [7.857, 3.474, 22.77], [4.358, 7.29, 21.242], [10.424, 4.748, 14.626], [7.859, 8.722, 22.767], [2.721, 5.863, 18.687], [2.658, 1.796, 17.097], [0.861, 3.471, 22.77], [4.318, 7.183, 18.988], [6.111, 9.873, 22.344], [9.612, 8.401, 20.952], [0.857, 5.912, 22.72], [9.697, 0.386, 18.663], [4.48, 4.642, 18.956], [9.613, 5.874, 20.76], [2.469, 0.505, 18.605], [2.604, 5.878, 20.762], [4.36, 3.474, 22.77], [7.841, 6.142, 16.831], [7.842, 3.118, 17.645], [0.859, 7.285, 21.246], [8.619, 5.546, 13.943], [6.237, 5.923, 18.591], [8.337, 9.382, 15.046], [0.86, 8.721, 22.772], [7.859, 5.915, 22.712], [6.067, 1.96, 17.21], [2.61, 4.622, 22.344], [7.859, 2.037, 21.246], [3.872, 9.625, 18.017], [4.758, 5.933, 15.307], [0.86, 2.036, 21.244], [6.11, 3.156, 20.95], [8.706, 0.59, 10.927], [9.8, 3.889, 18.189], [0.86, 1.856, 19.076], [6.112, 0.63, 20.763], [9.61, 4.622, 22.344], [0.858, 0.662, 22.716], [2.478, 4.258, 17.525], [1.906, 7.931, 12.205], [7.861, 8.206, 13.301], [9.547, 1.541, 17.024], [8.227, 3.514, 15.627], [9.856, 7.74, 16.951], [7.972, 1.693, 19.134], [9.162, 1.346, 14.802], [9.759, 7.853, 12.868], [6.089, 0.105, 18.523], [6.844, 0.675, 11.435], [7.616, 3.94, 12.23]]}, "run_times": ["melt and quench of 2 cells with the learned potential PET-MAD, 64 runs (155 atoms): 3,767 to 5,596 s each on 4 vCPUs (AMD EPYC, Intel Xeon).", "r²SCAN relaxation, 128 runs (155 atoms): 109 to 782 s each on 16 vCPUs (AMD EPYC, Intel Xeon).", "HSE06 single point, 3 runs (155 atoms): 532 to 714 s each on 16 vCPUs (AMD EPYC, Intel Xeon)."]}